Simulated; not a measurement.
{"formula": "K2AgSb3O9", "space_group": "Pn-3", "property": "point defect", "of": {"defect": "N on O's site", "site": ["O", "24h", 0.0393, 0.0897, 0.7506]}, "method": {"name": "DD-RSH-CAM supercell at one k-point, with the atoms held where r²SCAN left them after a search in PBEsol, and corrected for its size", "program": "VASP 6.6.1, with our DFT code for the band gap and the permittivities, and pydefect 0.10.1 for the correction", "known_error": "Four deep acceptors' levels were 0.4 to 1.2 eV deeper than measured."}, "notes": ["VASP then ran DD-RSH-CAM on four of the defect's structures and on the perfect cell, with the atoms held. Those are the states that were stable in r²SCAN or might become so, and the hybrid hasn't tested any other charge. The valence-band top is the perfect cell's highest level, moved by r²SCAN's step from its k-point to the true top, and the gap of 4.9 eV is DD-RSH-CAM's by our DFT code. These values leave out spin–orbit coupling, which narrows the ground state's gap by 0.10 eV. DD-RSH-CAM's share of exact exchange falls from 100% at short range to 29% at long range, which is the inverse of the crystal's electronic permittivity, and is half way between at 0.3 Å.", "Only the nearest neighbours are listed, so longer bonds may be left out.", "The remaining notes are on the crystal's structure and ground state.", "r²SCAN puts Cu's and Ag's filled d levels too high, so such a compound's gap is typically 0.8 to 1.5 eV too narrow, and can close.", "With spin–orbit coupling a gap in r²SCAN is usually too narrow, so it needn't be nearer the real one than the gap without."], "caution": "Some of these results are doubtful; see the notes after them.", "values": {"host_band_gap_eV": 4.9, "stable_charges": [1, 0, -1], "transition_levels": [{"charges": "+1/0", "above_valence_band_eV": 0.72, "below_conduction_band_eV": 4.18}, {"charges": "0/-1", "above_valence_band_eV": 3.24, "below_conduction_band_eV": 1.67}]}, "structure": {"origin_choice": 2, "cell": {"a": 9.528}, "sites": [["K", "8e", 0.3976, 0.3976, 0.3976], ["Ag", "4b", 0, 0, 0], ["Sb", "12g", 0.0912, 0.75, 0.25], ["O", "12f", 0.612, 0.25, 0.25], ["O", "24h", 0.0393, 0.0897, 0.7506]], "relaxed_in": "r²SCAN", "starting_structure": "a guess, made by putting other elements into another crystal's structure, and relaxing or resizing it with learned potentials"}, "ground_state": {"method": "r²SCAN", "program": "our DFT code", "energy_above_hull_meV_per_atom": 0, "magnetic_order": "none"}, "notes_on_the_results": {"notes": ["Charges from +1 to −1 were calculated, in a supercell of 60 atoms whose images lie 9.5 Å apart. There, at one mean-value k-point, away from Γ, VASP relaxed ten defect structures with PBEsol, and then, with r²SCAN, the best at each charge that the defect held. A relaxation stops, often at its first step in the second functional, once it is predicted to gain under 4 meV more in the first or 8 meV in the second, and that gain is counted. One that runs out of steps may have up to 50 meV left. The size correction (after Kumagai and Oba) uses a static permittivity of 9.4. Of two sites it is on the one that is lowest at a charge of −1, by 0.60 eV in PBEsol. Its other charges were started only there, and on another site its levels may differ.", "As the Fermi level rises through the gap, the defect's charge goes from +1 to 0, then −1. (+1/0) lies 0.72 eV above the valence-band top and 4.18 eV below the conduction-band bottom. (0/−1) lies 3.24 eV above the valence-band top and 1.67 eV below the conduction-band bottom.", "Counting from the valence-band top, the study from r²SCAN's energies, in HSE06's gap of 2.9 eV, has (+1/0) at 0.69 eV; (0/−1) at 1.95 eV. That puts (+1/0) 2.23 eV and (0/−1) 0.97 eV below HSE06's conduction-band bottom.", "At a charge of −1, it has 2 Sb at 2.00 Å, 1 Ag at 2.23 Å and 1 K at 2.69 Å, where O had 2 Sb at 1.97 to 2.01 Å, 1 Ag at 2.55 Å and 1 K at 2.68 Å. At a charge of 0, with one unpaired electron and 66% of the atoms' spin on one N, it has 2 Sb at 2.06 Å, 1 Ag at 2.20 Å and 1 K at 2.75 Å, where O had 2 Sb at 1.97 to 2.01 Å, 1 Ag at 2.55 Å and 1 K at 2.68 Å, and lies 0.3 Å off the site. At a charge of +1, it has 2 Sb at 2.08 Å, 1 Ag at 2.10 Å and 1 K at 2.78 Å, where O had 2 Sb at 1.97 to 2.01 Å, 1 Ag at 2.55 Å and 1 K at 2.68 Å, and lies 0.3 Å off the site.", "At a charge of +1, DD-RSH-CAM leaves a force of 1.8 eV/Å, net of any in the perfect cell, on an atom, so that state might gain up to some tenths of an eV by relaxing.", "In the study in r²SCAN, the last hole at a charge of +1 is bound hardly more deeply, if at all, than one that traps itself in the perfect crystal, which gains 0.88 eV with its self-interaction avoided. So it may belong or pass to the host, and that charge may not be stable. In our tests on nine oxides of Zn, Cd or main-group metals, DD-RSH-CAM's gap was always wider than the measured one, by 0.7 eV on average. So this gap may be too wide, and levels may lie nearer one edge or both than is given.", "The remaining notes are on the crystal's structure and ground state.", "The ground state's band edges weren't searched for again with spin–orbit coupling, so its gap with that may be too wide."]}, "run_times": {"this_property": ["Our DFT code, r²SCAN DFPT permittivity and Born charges with their ground state (60 atoms, 3×3×3 k-mesh, further k-points of its own for the field's response): 2.8 min on 16 vCPUs (Intel Xeon).", "Our DFT code, RPA@r²SCAN dielectric matrix at one q-point with its ground state (60 atoms, 1 k-point, 3,609 empty bands, 100 eV screening cutoff): 4.2 min on 16 vCPUs (Intel Xeon).", "Our DFT code, DD-RSH-CAM single point (60 atoms, 2×2×2 k-mesh): 3.8 min on 32 vCPUs (Intel Xeon).", "Our DFT code, r²SCAN single point (60 atoms, 3×3×3 k-mesh): 11 s on 16 vCPUs (Intel Xeon).", "Our DFT code, HSE06 single point (60 atoms, 2×2×2 k-mesh): 3.0 min on 32 vCPUs (Intel Xeon).", "Our DFT code, r²SCAN single point with band energies (60 atoms, 3×3×3 k-mesh, bands at 4 k-points): 13 s on 16 vCPUs (Intel Xeon).", "Our DFT code, r²SCAN DFPT Γ-point phonons, permittivity and Born charges with their ground state (60 atoms, 3×3×3 k-mesh, further k-points of its own for the field's response): 6.6 min on 16 vCPUs (Intel Xeon).", "pydefect, finite-size charge corrections, 18 runs: 2 to 3 s each on 4 vCPUs, summing to 40 s.", "Its runs, timed or not, include those on the perfect crystal, and the semilocal search for the defect's structures."]}}